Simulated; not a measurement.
{"formula": "CaYCu2Si2", "space_group": "P-3m1", "property": "electric field gradients and quadrupole couplings", "method": {"name": "r²SCAN", "program": "dft", "known_error": "In our tests on 74 crystals, 83 quadrupole couplings of various elements lay typically 10% from the measured ones, and within 25% four times in five, though small ones can be far off."}, "notes": ["The gradients are for atoms at rest. Vzz is the tensor's principal value of largest size. A coupling is the size of eQVzz/h, for the isotope's tabulated quadrupole moment Q (Stone, IAEA, INDC(NDS)-0833, 2021)."], "caution": "Some of these results are doubtful; see the notes after them.", "values": {"sites": {"Ca": {"Vzz_1e21_V_per_m2": -1.09, "asymmetry": 0.0, "isotope": "43Ca", "quadrupole_coupling_size_MHz": 1.08, "highest_NQR_line_MHz": 0.231}, "Y": {"Vzz_1e21_V_per_m2": -1.19, "asymmetry": 0.0}, "Cu": {"Vzz_1e21_V_per_m2": 5.17, "asymmetry": 0.0, "Vzz_axis": "along c", "isotope": "63Cu", "quadrupole_coupling_size_MHz": 27.5, "highest_NQR_line_MHz": 13.8}, "Si": {"Vzz_1e21_V_per_m2": -0.49, "asymmetry": 0.0}}}, "structure": {"cell": {"a": 4.049, "c": 8.193}, "sites": [["Ca", "1a", 0, 0, 0], ["Y", "1b", 0, 0, 0.5], ["Cu", "2d", "1/3", "2/3", 0.2584], ["Si", "2d", "1/3", "2/3", 0.7394]], "relaxed_in": "r²SCAN", "starting_structure": "a calculated one from the Alexandria database"}, "ground_state": {"method": "r²SCAN", "program": "dft", "energy_above_hull_meV_per_atom": 0, "magnetic_order": "none"}, "notes_on_the_results": {"notes": ["By Löwdin's projections, Cu's d orbitals hold 9.69 electrons, and dxy + dx²−y² − (dxz + dyz)/2 − dz² is −0.09, with z along the axis of Vzz. These counts move charge from anions to cations, so they compare only between sites with like neighbours, and to about 0.03 electron. A positive imbalance makes Vzz more positive, but uneven p orbitals, which aren't counted, often outweigh it.", "At Ca, Y and Si, a coarser mesh of k-points may change the gradient by up to a quarter, or by 0.04 × 10²¹ V/m² where it is small."]}, "run_times": {"this_property": ["r²SCAN single point with electric field gradients (6 atoms, 4,000 k-points): 14 s on 16 vCPUs (AMD EPYC).", "r²SCAN single point with electric field gradients (6 atoms, 1,944 k-points): 22 s on 4 vCPUs (AMD EPYC).", "r²SCAN single point (6 atoms, 882 k-points): 15 s on 4 vCPUs (AMD EPYC).", "Together these used 6.2 vCPU-minutes."]}}